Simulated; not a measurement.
{"material": "amorphous Ge₄₀Se₆₀", "family": "selector and phase-change alloys", "design": {"base": "Se", "second": "Ge", "second_percent": 40, "third": null, "third_percent": 0, "fourth": null, "fourth_percent": 0}, "nominal_atomic_percent": {"Ge": 40.0, "Se": 60.0}, "method": "A learned potential (a NEP) cooled 6 melts of about 100 atoms (starting temperature 1200 K) at 0.7 K/ps, under 0.3 GPa, and another, PET-MAD, annealed them. r²SCAN+rVV10 then relaxed each glass's atoms and volume at 0 K. The melts were cooled under a load, which was chosen to bring six trial glasses near their measured densities. So fast a quench leaves more disorder than a real glass has, and the composition may really crystallise or unmix. The cells were relaxed in r²SCAN+rVV10 at one k-point, without spin, first by VASP and then more tightly by our DFT code, which moved a cell's atoms by up to 0.13 Å. The density, the neighbours, the spectrum and HSE06's levels are our DFT code's, of the cells as it left them. The moduli, the formation energy and any dielectric constant are VASP's, of the cells as VASP had left them. A cell counts as relaxed if no force is over 0.15 eV/Å. A learned potential proposes how the ions follow a strain or a field, and directions in which it slides are pinned. That can leave one cell's modulus a fifth too high. The moduli are Voigt's averages, an upper bound. Neighbours are counted within 0.4 Å of the sum of their covalent radii but not across four-membered rings, and their means are over the atoms. The mean bond length averages each kind of bond's median. The formation energy is from the elements' crystals and molecules, whose runs had their own cutoff and k-meshes, with no correction. The electrons' responses are plain r²SCAN's. The spectrum is our DFT code's, of independent electrons on a 2×2×2 mesh, with the empty bands raised by HSE06's shift. Tauc's line is fitted where α is 100,000 to 400,000 per cm. The index is at 1550 nm, from that spectrum alone. The index leaves out the defects' absorption, below the Tauc gap or under 0.25 eV in r²SCAN. From that cut up to the foot of the range of Tauc's fit, or to 0.2 eV above the cut if that is higher, ε₂ is capped by a curve of Tauc's form, (1 − cut/E)², which is scaled to meet the spectrum there, so that ε₂ falls to zero with no step. That shape is a choice. The index's standard error holds the cut and the cap still. A nearly gapless cell's index can be a fifth from the others'. In plain r²SCAN the mean gap of the cells is 1.01 eV at Γ, but 0.92 eV on the spectrum's mesh, so a gap at Γ can overstate a cell's band gap.", "check_against_measurements": {"summary": "Against measurements on chalcogenide films and glasses, this method's mean error, and its root-mean-square error in a change, were: density 3% low and 4% (32 cases, and 1 with no value); Young's modulus 14% low and 20% (32 cases); index 7% high and 11% (18 cases); dielectric constant κ 4% high and 24% (8 cases, and 2 with no value); Tauc gap 22% low and 29% (27 cases). Over amorphous materials of all sorts, they were 1% high and 2% for 50 bond lengths, and 1% high and 13% for 53 coordination numbers. Between like materials the Tauc gap did no better than predicting no change. There were too few cases to judge dielectric constant κ. No formation energy or thermal conductivity was compared. The check didn't have the cap on the spectrum, or our DFT code's relaxation, spectra and levels, so the errors with those are untested.", "properties": {"density": {"bar": "met", "least_change_taken_as_resolved": "10%"}, "Young's modulus": {"bar": "missed, with an error in a change of 20%, against a bar of 13% and 44% for predicting no change", "least_change_taken_as_resolved": "22%"}, "refractive index": {"bar": "missed, with an error in a change of 11%, against a bar of 3.5% and 22% for predicting no change", "least_change_taken_as_resolved": "13%"}, "mean bond length": {"bar": "missed, with an error in a change of 2.7% among films, against a bar of 2% and 22% for predicting no change", "least_change_taken_as_resolved": "4%"}, "mean coordination number": {"bar": "missed, with an error in a change of 13% (15% among films), against a bar of 10% and 69% for predicting no change", "least_change_taken_as_resolved": "17%"}}, "failed": {"Tauc gap, between like materials": "an error in a change of 29%, against a bar of 9% and 24% for predicting no change"}}, "density_g_per_cm3": {"mean": 4.461, "standard_error": 0.036, "cells": 6}, "youngs_modulus_gpa": null, "refractive_index": {"mean": 2.797, "standard_error": 0.021, "cells": 6}, "static_dielectric_constant": {"mean": 13.001, "standard_error": 0.58, "cells": 4}, "tauc_gap_ev": {"mean": 1.289, "standard_error": 0.059, "cells": 6}, "mean_coordination": {"mean": 2.76, "standard_error": 0.015, "cells": 6}, "mean_bond_length_angstrom": {"mean": 2.404, "standard_error": 0.001, "cells": 6}, "formation_energy_ev_per_atom": {"mean": -0.18, "standard_error": 0.002, "cells": 6}, "reuss_lower_bound_on_youngs_modulus_gpa": null, "neighbours": {"Ge": {"Ge": {"number": 0.367, "median_distance_angstrom": 2.525}, "Se": {"number": 3.267, "median_distance_angstrom": 2.397}}, "Se": {"Ge": {"number": 2.178, "median_distance_angstrom": 2.397}}}, "spectrum": {"note": "Near and below the gap it includes the defect states that so fast a quench leaves. There one cell's transition can dominate, and so coarse a mesh can exaggerate it.", "photon_energy_ev": [0.3, 0.8, 1.3, 1.8, 2.3, 2.8, 3.3, 3.8, 4.3], "epsilon_2": [0.0, 0.0, 0.105, 1.486, 3.384, 5.283, 6.436, 7.109, 8.128]}, "each_cells_hse06_gap_between_levels_at_gamma_ev": [1.63, 1.413, 1.465, 1.057, 1.429, 1.448], "hse06_shift_of_the_spectrum_ev": 0.457, "each_cells_refractive_index": [2.81, 2.745, 2.869, 2.786, 2.736, 2.835], "notes_on_the_results": {"why_null": "Values of youngs_modulus_gpa and reuss_lower_bound_on_youngs_modulus_gpa that aren't known to be sound are left out.", "remarks": ["HSE06's highest filled and lowest empty levels at Γ may be a defect's.", "HSE06's shift is how much further apart it puts the six levels on each side of the gap, on average, than r²SCAN does.", "Tauc's line is fitted to the cells' mean r²SCAN spectrum of independent electrons, raised by HSE06's shift, where α is 100,000 to 400,000 cm⁻¹.", "The cells that have a spectrum have a mean density of 4.461 g/cm³.", "The index depends on the place and the shape of its cut. With a linear ramp from 0.2 eV below the cut to 0.2 eV above it, in place of the cap, it would be 2.804."]}, "run_times": ["melt and quench on a learned NEP in LAMMPS, and an anneal on PET-MAD-S 1.6, 6 runs (100 atoms): 774 to 871 s each on 4 vCPUs (AMD EPYC, Intel Xeon).", "r²SCAN+rVV10 relaxation in our DFT code, 6 runs (100 atoms): 107 to 184 s each on 8 vCPUs (AMD EPYC, Intel Xeon).", "r²SCAN optical spectrum and HSE06 levels in our DFT code, 6 runs (100 atoms): 107 to 205 s each on 16 vCPUs (AMD EPYC, Intel Xeon)."]}